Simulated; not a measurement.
{"material": "amorphous SiO₂/largely crystalline HfO₂ with an oxide layer of 75% Nb and 25% Sr", "family": "dipole layers between amorphous silica and largely crystalline hafnia", "design": {"dopant": "Sr", "codopant": "Nb", "share": 75}, "added_cations_1e14_per_cm2": {"Nb": 5.44, "Sr": 1.81}, "method": "Learned potentials made this structure. NEP89 quenched the two films, and PET-MAD relaxed them, and then, with every mass set to 25 u, melted the middle of the stack at 5000 K, held it at 3200 K for 4.5 ps, cooled it to 1400 K in 9 ps and then to 100 K, and relaxed it. r²SCAN at 500 eV (PAW, Γ point, dipole correction) then relaxed it for up to 12 steps, towards 0.12 eV/Å. Atoms tagged 0 stayed where the potentials put them, and those tagged 2 moved as one body. The undoped stacks' and crystalline oxides' values were calculated beforehand in the DFT code, with the same PAW files. A threshold shift is the vacuum step of a blank, which is the same stack with a layer of HfO₂, less this stack's.", "check_against_measurements": "This method missed its check: for six elements, differences between mean shifts were 0.32 V off, where 0.25 was allowed and predicting no change gives 0.44. That supports a large change's direction, and not its size. The other quantities are unchecked. No measured shift was compared for Nb. Measured with Sr alone, in other stacks: the most negative of five caps of unknown dose (Kirsch et al., Applied Physics Letters, 2008), whose shifts were 0.25 to 0.6 V in size (Sivasubramani et al., VLSI Symposium 2007).", "limits": "There is no silicon channel, gate metal or fixed charge, and the layer was put at the interface by hand. The potentials have no explicit long-range electrostatics. PET-MAD's energies favour large dipoles more than r²SCAN's do, so it probably exaggerates differences between layers. The slab's free faces can set its gap. The melt's height is fixed by an assumed volume for each oxide, which the added thickness mostly repeats.", "note": "This is one small glass. Its step scatters from glass to glass by 0.6 to 1.2 V, depending on the layer, so only the mean of many is a prediction. A state's shares are as the DFT code divides it among the atoms, and another division would give other shares.", "zero_of_the_shifts": "The blank only adds HfO₂ to HfO₂, which should shift nothing, yet its vacuum step lies 0.26 ± 0.05 V from that of the stack with no layer, for an unknown cause. So the zero of these shifts is unsure by about that much, and those from the blank were mostly more negative than the measured ones.", "threshold_shift_of_all_cells_V": {"mean": -0.516, "standard_error": 0.071, "cells": 128, "mean_from_the_stack_with_no_layer": -0.252}, "r2SCAN": {"vacuum_step_hafnia_less_silica_eV": -0.149, "slab_gap_eV": 3.264, "highest_filled_state_shares": {"Si": 0.0, "O": 0.95, "Hf": 0.04, "Nb": 0.0, "Sr": 0.0}, "lowest_empty_state_shares": {"Si": 0.01, "O": 0.34, "Hf": 0.01, "Nb": 0.63, "Sr": 0.0}, "threshold_shift_V": -1.993, "largest_force_left_eV_per_angstrom": 0.072, "dopants": {"Nb": {"effective_coordination_number": 4.43, "oxygen_bond_angstrom": 1.91, "share_of_its_oxygens_on_Si": 0.32, "share_of_its_oxygens_on_Hf": 0.44}, "Sr": {"effective_coordination_number": 5.63, "oxygen_bond_angstrom": 2.554, "share_of_its_oxygens_on_Si": 0.25, "share_of_its_oxygens_on_Hf": 0.58}}, "Si_O_Si_bridges": 43, "oxygens_on_one_Si": 10, "O_O_bonds": 0}, "structure_from_the_learned_potentials": {"cell_angstrom": [10.5, 10.5, 30.0], "elements": "Si Si O O O Si O Si Si O O Si O O Si O O O O O O Si O O Si Si Si Si O O O Si O O O O Si O Si O O O O O Si O O O Si O O Si O Si O O Si O O O Si O Si O O O O O Si O Si O Hf O Hf O O O O O O O O O Hf Hf Hf Hf O O O O O O O Hf Hf Hf O O O O O Hf Hf O O O O Hf O Hf O O O Hf O Hf Hf O Hf O O Hf O O O O Hf Hf Hf O Hf O O O O O Hf O Hf O O O O O O O Nb O O O Sr Sr O O O Nb O O O O Nb O Nb Nb Nb O O", "tags": "1101001110111000010010110100001001100010000000110111110001011111001110111111111111212121212221121122212222212222121221221212122121211121211112221111111111111111111111111", "positions_angstrom": [[9.051, 0.717, 11.748], [5.782, 7.532, 9.746], [6.332, 1.3, 5.411], [3.872, 4.455, 11.957], [5.314, 8.679, 8.619], [4.929, 1.329, 6.265], [4.441, 1.733, 12.097], [7.682, 3.337, 10.649], [2.432, 8.685, 12.737], [9.841, 3.925, 7.138], [6.117, 3.482, 11.038], [9.15, 0.344, 14.825], [8.465, 4.316, 11.698], [1.359, 10.039, 5.658], [8.41, 9.022, 7.605], [3.289, 8.158, 5.838], [5.456, 6.79, 6.634], [8.064, 1.782, 10.972], [3.045, 9.826, 7.851], [9.927, 9.384, 7.176], [4.495, 6.593, 10.25], [8.284, 3.799, 7.6], [2.33, 1.806, 10.696], [0.482, 6.589, 15.852], [10.483, 0.13, 6.303], [0.691, 6.844, 10.981], [7.74, 1.018, 6.186], [6.879, 6.454, 7.329], [4.402, 2.863, 6.345], [0.426, 1.409, 7.173], [10.449, 0.909, 10.945], [3.821, 6.833, 6.617], [3.861, 0.31, 5.575], [4.014, 5.918, 14.578], [5.474, 3.446, 13.722], [8.003, 7.577, 7.0], [0.567, 2.962, 7.564], [3.082, 6.84, 8.096], [0.79, 2.265, 10.641], [7.867, 2.301, 7.172], [8.279, 9.181, 9.197], [9.19, 0.723, 5.432], [6.716, 6.516, 8.948], [3.444, 5.372, 5.991], [4.472, 10.071, 8.624], [1.948, 3.514, 6.99], [5.969, 9.021, 16.88], [4.174, 10.462, 10.164], [2.856, 9.693, 6.22], [0.288, 5.816, 12.149], [9.09, 1.047, 13.337], [3.314, 5.846, 9.316], [6.836, 7.987, 10.918], [6.436, 10.227, 15.928], [8.104, 3.951, 9.192], [0.556, 2.949, 9.183], [3.469, 4.04, 6.94], [1.433, 8.147, 11.559], [7.447, 10.14, 6.967], [1.855, 8.396, 14.199], [4.958, 3.246, 12.164], [2.736, 10.248, 12.398], [9.938, 4.486, 12.427], [0.049, 10.028, 14.919], [3.98, 4.497, 8.445], [5.157, 0.792, 7.799], [1.84, 5.976, 10.089], [8.68, 9.637, 11.683], [3.394, 0.771, 11.335], [7.414, 4.981, 6.904], [8.414, 8.454, 10.615], [9.685, 7.392, 10.488], [7.702, 6.485, 20.497], [0.696, 8.169, 19.183], [7.831, 1.165, 20.433], [2.165, 8.909, 16.947], [9.637, 0.056, 20.371], [6.065, 2.639, 20.873], [7.708, 5.036, 19.028], [1.212, 0.239, 18.647], [4.196, 2.691, 19.031], [9.523, 2.596, 20.893], [2.498, 9.599, 24.58], [5.991, 7.937, 20.824], [2.496, 2.915, 23.055], [2.598, 4.002, 19.184], [5.995, 8.164, 23.06], [8.03, 2.683, 16.855], [4.246, 6.761, 22.574], [6.045, 0.135, 20.602], [9.498, 9.595, 24.585], [7.746, 9.283, 22.768], [2.495, 1.539, 24.527], [9.504, 5.416, 20.84], [6.3, 5.868, 12.872], [4.248, 0.25, 24.152], [2.522, 9.257, 19.18], [9.528, 4.034, 19.379], [2.496, 6.789, 24.53], [0.746, 9.282, 22.764], [0.749, 6.762, 22.573], [7.781, 7.807, 18.906], [0.746, 4.032, 22.762], [5.996, 2.916, 23.055], [7.747, 0.248, 24.153], [2.494, 4.348, 24.581], [7.745, 6.763, 22.574], [2.488, 5.435, 20.58], [4.245, 1.512, 22.571], [7.747, 5.499, 24.153], [0.749, 1.511, 22.569], [9.497, 2.915, 23.054], [0.531, 5.378, 18.817], [5.998, 4.344, 24.584], [5.347, 0.454, 14.91], [4.246, 5.499, 24.155], [7.748, 1.511, 22.57], [5.943, 9.211, 19.071], [0.747, 5.498, 24.152], [9.497, 6.786, 24.528], [0.866, 1.31, 20.348], [4.247, 4.033, 22.767], [2.56, 7.924, 20.886], [9.497, 8.165, 23.059], [2.538, 0.109, 20.761], [4.25, 9.285, 22.763], [9.496, 1.535, 24.523], [9.471, 4.045, 17.229], [2.498, 8.165, 23.057], [4.255, 1.25, 20.451], [0.747, 0.25, 24.151], [4.256, 10.392, 18.864], [4.275, 6.573, 20.447], [0.825, 2.83, 18.906], [5.996, 9.593, 24.589], [4.422, 5.208, 18.861], [9.497, 4.346, 24.582], [2.485, 2.664, 20.908], [5.964, 3.911, 19.264], [7.872, 2.535, 18.907], [0.732, 6.625, 20.463], [5.998, 1.533, 24.522], [7.747, 4.033, 22.765], [5.994, 6.784, 24.53], [9.392, 7.922, 20.861], [6.013, 3.528, 17.022], [7.062, 5.702, 15.485], [6.598, 1.132, 16.792], [0.782, 8.463, 15.883], [3.828, 7.85, 12.562], [4.268, 7.853, 18.843], [9.322, 4.729, 13.918], [4.898, 6.504, 16.768], [1.393, 1.375, 16.495], [3.61, 2.356, 15.917], [2.442, 4.673, 17.247], [9.342, 1.41, 16.04], [0.707, 4.836, 16.592], [5.962, 5.373, 20.791], [9.835, 8.886, 17.2], [7.46, 2.994, 14.936], [7.816, 9.951, 15.092], [5.309, 2.321, 15.543], [0.36, 3.275, 11.861], [9.32, 9.005, 19.05], [4.449, 6.083, 12.888], [7.387, 4.705, 14.1], [0.895, 3.561, 15.4], [7.784, 10.272, 18.837]]}, "structure_after_r2SCAN": {"cell_angstrom": [10.5, 10.5, 30.0], "elements": "Si Si O O O Si O Si Si O O Si O O Si O O O O O O Si O O Si Si Si Si O O O Si O O O O Si O Si O O O O O Si O O O Si O O Si O Si O O Si O O O Si O Si O O O O O Si O Si O Hf O Hf O O O O O O O O O Hf Hf Hf Hf O O O O O O O Hf Hf Hf O O O O O Hf Hf O O O O Hf O Hf O O O Hf O Hf Hf O Hf O O Hf O O O O Hf Hf Hf O Hf O O O O O Hf O Hf O O O O O O O Nb O O O Sr Sr O O O Nb O O O O Nb O Nb Nb Nb O O", "tags": "1101001110111000010010110100001001100010000000110111110001011111001110111111111111212121212221121122212222212222121221221212122121211121211112221111111111111111111111111", "positions_angstrom": [[9.228, 0.696, 11.699], [5.806, 7.549, 9.748], [6.332, 1.3, 5.411], [4.043, 4.48, 11.978], [5.314, 8.679, 8.619], [4.929, 1.329, 6.265], [4.503, 1.77, 12.133], [7.793, 3.314, 10.662], [2.629, 8.69, 12.58], [9.841, 3.925, 7.138], [6.236, 3.431, 11.046], [9.637, 0.329, 14.725], [8.612, 4.286, 11.694], [1.359, 10.039, 5.658], [8.41, 9.022, 7.605], [3.289, 8.158, 5.838], [5.456, 6.79, 6.634], [8.22, 1.769, 10.963], [3.045, 9.826, 7.851], [9.927, 9.384, 7.176], [4.537, 6.568, 10.219], [8.284, 3.799, 7.6], [2.458, 1.855, 10.603], [0.93, 6.609, 15.784], [10.483, 0.13, 6.303], [0.767, 6.86, 10.929], [7.74, 1.018, 6.186], [6.879, 6.454, 7.329], [4.402, 2.863, 6.345], [0.426, 1.409, 7.173], [10.596, 0.867, 10.842], [3.821, 6.833, 6.617], [3.861, 0.31, 5.575], [4.198, 6.069, 14.431], [5.723, 3.438, 13.713], [8.003, 7.577, 7.0], [0.567, 2.962, 7.564], [3.082, 6.84, 8.096], [0.902, 2.253, 10.604], [7.867, 2.301, 7.172], [8.279, 9.181, 9.197], [9.19, 0.723, 5.432], [6.716, 6.516, 8.948], [3.444, 5.372, 5.991], [4.472, 10.071, 8.624], [1.948, 3.514, 6.99], [6.5, 9.003, 16.772], [4.266, 10.498, 10.157], [2.856, 9.693, 6.22], [0.381, 5.833, 12.091], [9.444, 1.038, 13.256], [3.343, 5.838, 9.304], [6.878, 7.996, 10.909], [6.964, 10.206, 15.821], [8.104, 3.951, 9.192], [0.556, 2.949, 9.183], [3.469, 4.04, 6.94], [1.575, 8.146, 11.446], [7.447, 10.14, 6.967], [2.158, 8.291, 14.04], [5.1, 3.258, 12.207], [2.794, 10.286, 12.318], [10.105, 4.468, 12.401], [0.56, 10.068, 14.791], [3.98, 4.497, 8.445], [5.157, 0.792, 7.799], [1.874, 5.935, 10.05], [8.777, 9.638, 11.657], [3.49, 0.83, 11.311], [7.414, 4.981, 6.904], [8.464, 8.453, 10.61], [9.751, 7.41, 10.452], [8.312, 6.507, 20.323], [1.301, 8.116, 18.987], [8.408, 1.192, 20.28], [2.739, 8.877, 16.767], [10.224, 0.078, 20.268], [6.691, 2.66, 20.707], [8.31, 5.046, 18.865], [1.699, 0.188, 18.524], [4.794, 2.72, 18.899], [10.145, 2.62, 20.716], [3.119, 9.627, 24.41], [6.604, 7.96, 20.647], [3.117, 2.943, 22.884], [3.199, 4.031, 19.008], [6.616, 8.192, 22.89], [8.534, 2.736, 16.704], [4.867, 6.788, 22.404], [6.627, 0.162, 20.446], [10.118, 9.623, 24.414], [8.366, 9.31, 22.597], [3.116, 1.567, 24.356], [10.109, 5.44, 20.658], [6.496, 5.887, 12.791], [4.869, 0.278, 23.981], [3.104, 9.27, 19.031], [10.119, 4.04, 19.208], [3.117, 6.817, 24.359], [1.367, 9.31, 22.594], [1.37, 6.79, 22.403], [8.436, 7.841, 18.76], [1.367, 4.06, 22.591], [6.617, 2.944, 22.884], [8.368, 0.276, 23.982], [3.115, 4.375, 24.41], [8.366, 6.79, 22.403], [3.096, 5.452, 20.416], [4.866, 1.539, 22.4], [8.368, 5.527, 23.983], [1.37, 1.538, 22.398], [10.117, 2.943, 22.884], [1.155, 5.335, 18.662], [6.618, 4.372, 24.413], [5.869, 0.42, 14.809], [4.867, 5.527, 23.985], [8.368, 1.539, 22.399], [6.542, 9.238, 18.929], [1.368, 5.526, 23.982], [10.118, 6.814, 24.357], [1.457, 1.343, 20.192], [4.868, 4.061, 22.596], [3.155, 7.95, 20.723], [10.117, 8.193, 22.888], [3.121, 0.138, 20.588], [4.87, 9.313, 22.593], [10.117, 1.563, 24.352], [10.034, 4.041, 17.063], [3.118, 8.193, 22.887], [4.846, 1.268, 20.29], [1.368, 0.278, 23.98], [4.836, 10.413, 18.712], [4.874, 6.597, 20.294], [1.439, 2.813, 18.684], [6.617, 9.621, 24.418], [5.006, 5.236, 18.706], [10.118, 4.373, 24.411], [3.068, 2.698, 20.731], [6.551, 3.945, 19.122], [8.48, 2.539, 18.738], [1.344, 6.616, 20.304], [6.618, 1.561, 24.351], [8.368, 4.061, 22.594], [6.614, 6.812, 24.359], [10.029, 7.954, 20.705], [6.53, 3.478, 16.95], [7.27, 5.689, 15.408], [7.138, 1.108, 16.684], [1.266, 8.475, 15.798], [4.066, 7.952, 12.334], [4.83, 7.885, 18.708], [9.555, 4.722, 13.9], [5.134, 6.589, 16.62], [1.822, 1.406, 16.402], [4.091, 2.24, 15.963], [3.04, 4.765, 17.066], [9.808, 1.451, 15.881], [1.268, 4.86, 16.458], [6.566, 5.406, 20.629], [10.382, 8.988, 17.072], [7.792, 2.986, 14.8], [8.343, 9.888, 15.004], [5.775, 2.258, 15.518], [0.511, 3.252, 11.836], [9.95, 9.059, 18.954], [4.663, 6.17, 12.758], [7.605, 4.713, 14.016], [1.447, 3.621, 15.222], [8.377, 10.292, 18.713]]}, "run_times": ["melt and quench of 2 cells with the learned potential PET-MAD, 64 runs (169 atoms): 2,205 to 4,944 s each on 4 vCPUs (AMD EPYC, Intel Xeon).", "r²SCAN relaxation, 128 runs (169 atoms): 111 to 1,099 s each on 16 vCPUs (AMD EPYC, Intel Xeon).", "HSE06 single point, 4 runs (169 atoms): 455 to 618 s each on 16 vCPUs (AMD EPYC)."]}